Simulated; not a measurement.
{"formula": "Ba3B6O11(OH)2", "space_group": "Pc", "property": "band gap", "method": {"name": "HSE06, without phonons or spin–orbit coupling, but for the values that name the coupling", "program": "dft"}, "structure": {"cell": {"a": 6.97, "b": 7.031, "c": 11.327, "beta": 90.2}, "sites": [["Ba", "2a", 0, 0.1451, 0], ["Ba", "2a", 0.2991, 0.2489, 0.673], ["Ba", "2a", 0.6217, 0.2318, 0.2899], ["H", "2a", 0.6217, 0.0653, 0.5855], ["H", "2a", 0.8641, 0.3762, 0.8223], ["B", "2a", 0.1699, 0.2573, 0.2894], ["B", "2a", 0.3118, 0.4958, 0.9304], ["B", "2a", 0.4893, 0.185, 0.9715], ["B", "2a", 0.6519, 0.4942, 0.0293], ["B", "2a", 0.8049, 0.2598, 0.6633], ["B", "2a", 0.9773, 0.3542, 0.4713], ["O", "2a", 0.0181, 0.2283, 0.3667], ["O", "2a", 0.1398, 0.4782, 0.5], ["O", "2a", 0.2106, 0.1375, 0.2011], ["O", "2a", 0.2852, 0.4189, 0.3098], ["O", "2a", 0.346, 0.2884, 0.9129], ["O", "2a", 0.4758, 0.4167, 0.4868], ["O", "2a", 0.494, 0.0041, 0.4645], ["O", "2a", 0.6261, 0.2838, 0.0374], ["O", "2a", 0.6713, 0.0932, 0.6664], ["O", "2a", 0.702, 0.4391, 0.6474], ["O", "2a", 0.8082, 0.4692, 0.4442], ["O", "2a", 0.9079, 0.2651, 0.7778], ["O", "2a", 0.9426, 0.2223, 0.5685]], "relaxed_in": "r²SCAN", "starting_structure": "a measured one from the Crystallography Open Database"}, "values": {"band_gap_eV": 6.61, "gap_type": "direct", "valence_top_at": "Γ", "conduction_bottom_at": "Γ", "least_direct_gap_eV": 6.61, "band_gap_with_spin_orbit_eV": 6.61}, "ground_state": {"method": "r²SCAN", "program": "dft", "energy_above_hull_meV_per_atom": 0, "band_gap_eV": 5.46, "magnetic_order": "none"}, "notes_on_the_results": {"notes": ["Spin–orbit coupling doesn't change the gap in r²SCAN on this structure, and so is taken not to change HSE06's."], "on_the_method": {"known_error": "In our tests on 19 crystals other than halides to which it gave over 6 eV, HSE06 missed the measured gap, mostly an edge of absorption, by 0.65 eV on average, and was usually too narrow."}}, "run_times": {"this_property": ["HSE06 single point with band energies (48 atoms, 12 k-points, bands at 6 k-points): 81 s on 16 vCPUs (AMD EPYC).", "r²SCAN+SOC single point with band energies (48 atoms, 18 k-points, with a search for the band edges over many further k-points): 4.2 min on 16 vCPUs (AMD EPYC).", "Together these used 89 vCPU-minutes.", "Of these, the runs added for a study of the band edges with spin–orbit coupling (methods run: r²SCAN+SOC) used 67 vCPU-minutes.", "A calculation may also rest on runs that weren't added for it."]}}